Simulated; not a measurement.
{"formula": "Ca3Zn3Al", "space_group": "Cmcm", "property": "surface energy and work function", "of": {"face": "(0 1 0)", "termination": "2 Ca, with Zn at 0.99 Å beneath it as cut"}, "method": {"name": "r²SCAN on a slab", "program": "dft", "known_error": "In our r²SCAN tests, work functions were 0.2 eV too low on average and up to 0.7 (37 faces of 16 crystals), and five elements' mean surface energies within 21% of measurement; compounds' are untested."}, "notes": ["The surface stress is rough: in our test on one face of a metal, it went from 0.8 to 1.9 N/m with the mesh and the thickness.", "The cut isn't flat, but goes round some atoms.", "The cut breaks 19.6 Ca–Ca (3.70 to 3.76 Å), 16.3 Ca–Zn (3.13 to 3.28 Å) and 13.1 Ca–Al (3.59 Å) bonds per nm², for the two new faces together.", "The slab is bare and stoichiometric. A learned potential (PET-OMat) chose its cut and starting positions, from which r²SCAN relaxed it. A reconstruction may have been missed, and no other thickness was tried."], "caution": "The crystal's structure or ground state is in some doubt; see the notes after the results.", "values": {"surface_energy_J_per_m2": 0.72, "work_function_eV": 2.27, "tensile_surface_stress_averaged_over_directions_N_per_m": 0.6, "outer_atoms_move_out_from_slab_middle_A": {"Ca": -0.24}}, "structure": {"cell": {"a": 4.396, "b": 10.877, "c": 13.914}, "sites": [["Ca", "4c", 0, 0.0128, 0.25], ["Ca", "8f", 0, 0.2766, 0.6048], ["Zn", "4c", 0, 0.314, 0.25], ["Zn", "8f", 0, 0.4359, 0.089], ["Al", "4a", 0, 0, 0]], "relaxed_in": "r²SCAN", "starting_structure": "a guess, made by putting other elements into another crystal's structure, and relaxing or resizing it with learned potentials", "slab": {"atoms": 28, "thickness_A": 10.9, "surface_cell": {"a": 4.4, "b": 13.91, "gamma": 90.0}}}, "ground_state": {"method": "r²SCAN", "program": "dft", "energy_above_hull_meV_per_atom": 2, "magnetic_order": "none"}, "notes_on_the_results": {"notes": ["The remaining notes are on the crystal's structure and ground state.", "Learned potentials relaxed some other structures of this formula and put them higher, and DFT didn't calculate them, so one may still be lower."]}, "run_times": {"this_property": ["The learned potential PET-OMat, first guess at the structure, which DFT may not use (14 atoms): 11 s on 4 vCPUs (AMD EPYC).", "The learned potential PET-OMat, screening and relaxations of candidate slabs, 3 runs (at most 112 atoms): from 30 s (1 face) to 4.4 min (14 faces) on 16 vCPUs (Intel Xeon), summing to 5.4 min.", "r²SCAN relaxation in a fixed cell, 3 runs (cell with vacuum): from 20 s (14 atoms, 81 k-points, 4 steps) to 91 s (70 atoms, 12 k-points, 6 steps) on 16 vCPUs (AMD EPYC), summing to 2.5 min.", "r²SCAN single point, 6 runs: from 21 s (14 atoms, 845 k-points) to 46 s (70 atoms, 20 k-points, cell with vacuum) on 16 vCPUs, summing to 3.2 min.", "Together these used 3.0 vCPU-hours.", "These runs were for 3 cuts of its faces together."]}}